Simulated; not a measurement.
{"formula": "BaSb2Te4", "space_group": "Fdd2", "property": "electric field gradients and quadrupole couplings", "method": {"name": "r²SCAN+rVV10", "program": "dft", "known_error": "In our tests on 74 crystals, 83 quadrupole couplings of various elements lay typically 10% from the measured ones, and within 25% four times in five, though small ones can be far off."}, "notes": ["The gradients are for atoms at rest. Vzz is the tensor's principal value of largest size. A coupling is the size of eQVzz/h, for the isotope's tabulated quadrupole moment Q (Stone, IAEA, INDC(NDS)-0833, 2021). A site's number counts its element's sites in the structure's order.", "Spin–orbit coupling is left out, which can move the gradients at and beside Sb and Te. In our tests it moved some heavy elements' by next to nothing, and Bi's in Bi₂Se₃ by over half.", "The remaining notes are on the crystal's structure and ground state.", "Without spin–orbit coupling, a narrow gap in r²SCAN+rVV10 of a compound of Sb, Te, Hg or Tl can be too wide as well as too narrow.", "With spin–orbit coupling a gap in r²SCAN+rVV10 is usually too narrow, so it needn't be nearer the real one than the gap without."], "caution": "Some of these results are doubtful; see the notes after them.", "values": {"sites": {"Ba": {"Vzz_1e21_V_per_m2": -3.85, "asymmetry": 0.61, "isotope": "137Ba", "quadrupole_coupling_size_MHz": 21.9, "highest_NQR_line_MHz": 11.6}, "Sb": {"Vzz_1e21_V_per_m2": -11.3, "asymmetry": 0.5, "Vzz_axis": "at 52° to its shortest bond (to Te)", "isotope": "121Sb", "quadrupole_coupling_size_MHz": 149, "highest_NQR_line_MHz": 42.8}, "Te1": {"Vzz_1e21_V_per_m2": 33.1, "asymmetry": 0.86}, "Te2": {"Vzz_1e21_V_per_m2": 33.6, "asymmetry": 0.86}}}, "structure": {"cell": {"a": 15.112, "b": 13.908, "c": 9.704}, "sites": [["Ba", "8a", 0, 0, 0], ["Sb", "16b", 0.088, 0.1237, 0.5917], ["Te", "16b", 0.0489, 0.1354, 0.3038], ["Te", "16b", 0.0998, 0.426, 0.169]], "relaxed_in": "r²SCAN+rVV10", "starting_structure": "a calculated one from the Alexandria database"}, "ground_state": {"method": "r²SCAN+rVV10", "program": "dft", "energy_above_hull_meV_per_atom": 93, "magnetic_order": "none"}, "notes_on_the_results": {"notes": ["By Löwdin's projections, Sb's p orbital along the axis of Vzz holds 0.98 electrons, and the two across it 0.86 each on average. These counts move charge from anions to cations, so they compare only between sites with like neighbours, and to about 0.03 electron. In our tests an imbalance of under 0.2 electron followed the gradient poorly.", "Where the asymmetry is near 1, Vzz's sign and axis say little."]}, "run_times": {"this_property": ["r²SCAN+rVV10 single point with electric field gradients (14 atoms, 72 k-points): 51 s on 4 vCPUs (AMD EPYC).", "r²SCAN+rVV10 single point (14 atoms, 72 k-points): 2.4 min on 4 vCPUs (Intel Xeon).", "Together these used 13 vCPU-minutes."]}}